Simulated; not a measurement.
{"formula": "Mg6Ag3Ga", "space_group": "P2_1/m", "property": "orbital make-up of the electronic states", "method": {"name": "r²SCAN, with Löwdin's projections of the states", "program": "our DFT code", "known_error": "In our tests on 61 crystals, our DFT code and VASP agreed within 0.05 eV on a centre and 1 point on a share nine times in ten, but another choice of orbitals often changes a share by 10 to 60% of itself, and typically moves a centre by 0.1 eV, or by 0.3 for an early metal's d and 0.7 for a metal's p."}, "notes": ["Our DFT code projects the states on free atoms' orbitals, made orthogonal by Löwdin's method, and our own script averages over energy, so counts and shares are approximate.", "A shell's centre is the mean energy of the middle 80% of its filled states, over all its element's atoms, and its marks are the means around their 10% and 90% points. Its count includes its share of the bonds, so a formally empty shell has one too.", "Energies are from the Fermi level, and states are counted down to −12 eV, or −17 for Ga 4s and Ga 4p. A shell may have gaps between its marks, so its centre is a mean and needn't be a level. Weight in a distant band can pull a mark far out, and the centre too.", "Densities of states are of both spins, and are converged to about 5%, except beside narrow peaks and in dips. Those at the Fermi level are averaged over about 0.1 eV, so beside a steep edge they take in its tail."], "caution": "Some of these results are doubtful; see the notes after them.", "values": {"filled_shells": {"Ag 4d": {"electrons_per_atom": 9.9, "centre_eV": -5.47, "lower_mark_eV": -6.0, "upper_mark_eV": -4.9}, "Ga 4s": {"electrons_per_atom": 1.7, "centre_eV": -6.16, "lower_mark_eV": -8.5, "upper_mark_eV": -2.0}, "Ga 4p": {"electrons_per_atom": 3.5, "centre_eV": -2.65, "lower_mark_eV": -5.8, "upper_mark_eV": -0.6}}, "states_at_the_fermi_level_per_eV_per_atom": 0.27, "mean_states_per_eV_per_atom_in_ranges_from_the_fermi_level": {"−1.5 to 0 eV": 0.3, "−0.3 to 0 eV": 0.28, "0 to 0.3 eV": 0.27, "0 to 1.5 eV": 0.29}, "shares_at_the_fermi_level_percent": {"Ga 4p": 19, "Ga 4s": 3, "Ag 4d": 3, "the rest": 76}, "states_at_the_fermi_level_per_eV_per_atom_of_its_element": {"Ag 4d": 0.024, "Ga 4s": 0.077, "Ga 4p": 0.51}}, "structure": {"cell": {"a": 8.195, "b": 4.741, "c": 10.074, "beta": 106.3}, "sites": [["Mg", "2e", 0.0379, 0.25, 0.404], ["Mg", "2e", 0.253, 0.25, 0.9892], ["Mg", "2e", 0.347, 0.25, 0.2969], ["Mg", "2e", 0.4356, 0.25, 0.5998], ["Mg", "2e", 0.6584, 0.25, 0.1955], ["Mg", "2e", 0.8679, 0.25, 0.8045], ["Ag", "2e", 0.1477, 0.25, 0.6971], ["Ag", "2e", 0.7393, 0.25, 0.5077], ["Ag", "2e", 0.9607, 0.25, 0.1029], ["Ga", "2e", 0.5613, 0.25, 0.8892]], "relaxed_in": "r²SCAN", "starting_structure": "a calculated one from the Alexandria database"}, "ground_state": {"method": "r²SCAN", "program": "our DFT code", "energy_above_hull_meV_per_atom": 27, "magnetic_order": "none"}, "notes_on_the_results": {"notes": ["Within 1.5 eV of the Fermi level the density of states, per eV and atom and averaged over about 0.1 eV, is highest (0.36) at the upper end of that range. Within 1.5 eV of the Fermi level it is lowest (0.26) at +0.80 eV.", "The rest of the states lies in shells that aren't named, such as most elements' outer s, or in no orbital, as between the atoms. At the Fermi level it is so large that the named shells are a poor description. Most metals' empty p shells aren't projected on, so their neighbours' counts and shares take in part of that weight."]}, "run_times": {"this_property": ["Our DFT code, r²SCAN single point with density of states (20 atoms, 160 k-points, 882-point k-mesh for the density of states): 66 s on 16 vCPUs (AMD EPYC)."]}}